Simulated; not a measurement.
{"what": "Modifying a surface, as before an etch: added HF, on bare Si(111), with adatoms and rest atoms (2×2)", "coverage": "6 HF molecules in the cell, which is 3.9 per nm², or 1/2 for each (1×1) cell of the unreconstructed face", "series": "The coverage changes, through 1, 3, 6, 9 and 12 in the cell.", "method": "Plane-wave PAW DFT in our DFT code, with a smooth cutoff centred on 570 eV, a Γ-centred 3×3 mesh, a dipole correction, and Gaussian smearing of 0.02 eV, extrapolated to zero. Slabs and gases were relaxed in r²SCAN+rVV10. RPBE, rev-vdW-DF2 and HSE06 are single points on the r²SCAN+rVV10 structures and lattice, and of those only rev-vdW-DF2 has dispersion. The cell keeps the untreated lattice, so a modified layer can be strained. Energies have no zero-point, thermal or spin–orbit terms, and none is a barrier. Each slab's energy had a search for lower electronic states, spin-polarised ones included (a lighter one in HSE06). Each gas is the lowest of a few shapes, in each functional's own lowest spin, which needn't be the measured ground state.", "starting_surface": "H₁₂Si₇₅, over 153.5 Å². The slab was cut from the bulk crystal, with 3 bilayers, adatoms on T4 sites and an H-capped back. The lowest bilayer and its H are held. The (2×2) pattern is a model of the real face's larger 7×7 reconstruction.", "search": "Basin hopping with short anneals, on the learned potentials PET-MAD-XS and PET-MAD-S (1.6), which have no spin, tried 11,103 structures, with the added atoms on the surface, in its bonds and beneath it. From the lowest, 200 more were tried on another learned potential. The lowest structures at a neighbouring coverage (after a further search) and with other added elements were also tried here, first on a learned potential. The structure shown was missed by this coverage's own search, and made from the lowest with another element in the added one's place. The surface's own atoms could move, but none was added or lost. A structure didn't count if a molecule had come off (but for a hydride that hydrogen bonds hold), if two like added atoms had bonded, if one lay among the held atoms, or if it stood over 6 Å above the starting top. DFT calculated 21 of them and relaxed 15, with PET-MAD-S choosing the optimiser's steps. The lowest in this cell needn't be the real surface's form, nor one that it can reach.", "known_errors": "This kind's check against measurements passed for structures, and missed for energies and levels. In r²SCAN+rVV10, 25 bond lengths of adatoms on metals, Si and Ge were off by a mean 1.3% (0.03 Å), and the commonest site was right in all 30 layers, though for I on Ni(100) the lowest structure was a rebuilt one, and not the measured overlayer. It overbound H, O, Cl and I on metals by a mean 12% of the bond to the free atom (0.41 eV in 14 cases, against a mark of 8%), and by 28% in the four with a halogen. On those 14, rev-vdW-DF2 erred by 12% and RPBE by 5%. They take the lowest calculated coverage, which can be below the measured one. In r²SCAN+rVV10, eight changes of a work function, ionisation energy or electron affinity were off by a mean 38% (0.51 eV, against a mark of 25%), and 11 of 12 measured signs were right. The largest error was 87% (2.6 eV), for O on diamond, where the search found a rebuilt layer that the real surface needn't have. No binding energy was checked on a semiconductor. Against nine measured enthalpies of reactions among main-group gases, the bare electronic energies were off by a mean 2% (0.16 eV) in r²SCAN+rVV10, 8% in RPBE, 5% in rev-vdW-DF2 and 2% in HSE06. Against four of tungsten's fluorides, which also lack spin–orbit coupling, r²SCAN+rVV10 overbound by a mean 7% (0.9 eV). Removal energies haven't been checked against measurements, and aren't etch rates. They can jump by several eV between coverages, with how well the hole heals. Of about 1,600 whose remaining atoms another calculation also reached, a fifth were over 10% lower with the rest in its lowest known form. RPBE's removal energies can be far below the others'. In one test each on Si, TiN and HfO₂, relaxing the slabs in RPBE at its own volume raised them by 1, 5 and 19% (up to 0.65 eV), which closed under a fifth of that difference. A second search, twice as hard and from another seed, ended over 0.05 eV a cell above or below the first in 3 of 78 plain overlayers, and in 33 of 76 rebuilt layers. Those 33 differed by a median 3% of the mean reaction energy (0.04 eV), and four by over 10%. On the same structures and one k-point, VASP differed from our DFT code by a mean 0.7% in both 173 reaction energies (0.01 eV) and 100 removal energies (0.03 eV). Lower structures can still have been missed. A rebuilt layer's shift of levels depends on the structure that its search ended in, which all the methods share. In 76 such layers a second search moved it by a mean 22% (0.24 eV) in r²SCAN+rVV10, and by up to 2 eV, with a change of sign. It moved 78 plain overlayers' shifts by a mean 4%, and seven of those by 0.05 to 0.5 eV.", "lowest_structure_in_r²SCAN+rVV10": "Back bonds broken in the cell: 9. Added atoms that lie beneath a neighbour: 0. Atoms other than H, N, O, S and halogens that lie over 1.2 Å from the starting places that they best match: 3 Si (up to 3.4 Å). Still whole: 0 of the 6 HF. New bonds among the surface's own atoms: 3 Si–Si.", "reaction_energies_eV (negative is downhill)": [{"reaction": "HF(g) → HF(surface, split or whole)", "mean_from_the_starting_surface": {"r²SCAN+rVV10": -2.91, "RPBE": -2.38, "rev-vdW-DF2": -2.65, "HSE06": -2.78}, "methods_on_its_sign": "they agree", "mean_from_3_to_6_in_the_cell": {"r²SCAN+rVV10": -2.59, "RPBE": -2.03, "rev-vdW-DF2": -2.39, "HSE06": -2.38}}], "taking_off_an_atom": {"about": "The energy to take one atom of the surface into the gas, alone or with ligands from within 5 Å. PET-MAD-S ranked up to 12 unlike atoms that have enough within that reach, mostly with only their own and the nearest others, and DFT relaxed what the easiest of those left behind. That had no further search, so each value is an upper bound on its reaction's energy in this cell. A lone atom was taken from a modified site. Bonds and moves are net changes, since a like atom can drop into the hole. Only these products were tried.", "from_this_surface": [{"leaves_as": "SiHF(g)", "its_unpaired_electrons_in_r²SCAN+rVV10": 0, "energy_eV": {"r²SCAN+rVV10": 4.47, "RPBE": 3.6, "rev-vdW-DF2": 3.97, "HSE06": 4.18}, "methods_on_the_sign": "they agree", "bonds_cut": {"Si–Si": 2}, "net_bonds_gained_by_the_rest": {"Si–Si": 1}, "its_ligands": "It had 2 of its 2 ligands already.", "atoms_tried": 12, "largest_move_of_the_rest_Å": 1.51}, {"leaves_as": "SiF₂(g)", "its_unpaired_electrons_in_r²SCAN+rVV10": 0, "energy_eV": {"r²SCAN+rVV10": 3.54, "RPBE": 2.9, "rev-vdW-DF2": 3.3, "HSE06": 3.33}, "methods_on_the_sign": "they agree", "bonds_cut": {"Si–Si": 2, "Si–H": 1, "Si–F": 1}, "net_bonds_gained_by_the_rest": {"Si–H": 1}, "its_ligands": "It had 1 of its 2 ligands, and took 1 from other atoms.", "atoms_tried": 12, "largest_move_of_the_rest_Å": 1.95, "with_the_rest_in_its_lowest_known_form": {"about": "Another calculation reached a lower structure of the remaining atoms, by taking SiF₂ off the surface with added HF (6 in the cell), in another structure of that surface. Getting there from this one may take several hops, which weren't calculated.", "energy_eV": {"r²SCAN+rVV10": 2.68, "RPBE": 1.9, "rev-vdW-DF2": 2.31, "HSE06": 2.38}}}, {"leaves_as": "SiF₄(g)", "its_unpaired_electrons_in_r²SCAN+rVV10": 0, "energy_eV": {"r²SCAN+rVV10": 3.1, "RPBE": 2.81, "rev-vdW-DF2": 3.31, "HSE06": 3.06}, "methods_on_the_sign": "they agree", "bonds_cut": {"Si–Si": 2, "Si–H": 1, "Si–F": 3}, "net_bonds_gained_by_the_rest": {"Si–H": 1}, "its_ligands": "It had 1 of its 4 ligands, and took 3 from other atoms.", "atoms_tried": 6, "largest_move_of_the_rest_Å": 2.3, "with_the_rest_in_its_lowest_known_form": {"about": "Another calculation reached a lower structure of the remaining atoms, by taking SiF₄ off the surface with added HF (6 in the cell), in another structure of that surface. Getting there from this one may take several hops, which weren't calculated.", "energy_eV": {"r²SCAN+rVV10": 2.4, "RPBE": 1.8, "rev-vdW-DF2": 2.3, "HSE06": 2.19}}}], "from_the_starting_surface": [{"leaves_as": "Si(g)", "its_unpaired_electrons_in_r²SCAN+rVV10": 2, "energy_eV": {"r²SCAN+rVV10": 5.23, "RPBE": 4.85, "rev-vdW-DF2": 5.2, "HSE06": 5.11}, "methods_on_the_sign": "they agree", "bonds_cut": {"Si–Si": 4}, "atoms_tried": 5, "largest_move_of_the_rest_Å": 0.53}]}, "the_modified_layer": {"about": "All in r²SCAN+rVV10, as means over each group. For the surface's own atoms, two numbers are the values before and after the modification. Bonds are judged by distance. A back bond joins two of the starting surface's atoms, other than H and terminal groups, and counts as broken once it's 25% longer or another atom has gone into it. ICOHP (more negative for a stronger covalent bond, and not a bond energy) and the bond order ICOBI come from our DFT code's own, still provisional projection, and compare only between bonds of the same elements. Bader's charges are left out where their basins are in doubt. Löwdin's depend on the projection, and show only trends.", "added_atoms": [{"atoms": "6 F, bonded to 1 Si", "height_over_those_Å": 1.41, "Bader_charge_e": -0.88, "Löwdin_charge_e": -0.47, "F–Si": {"length_Å": 1.612, "ICOHP_eV": -7.95, "ICOBI": 0.65}}, {"atoms": "6 H, bonded to 1 Si", "height_over_those_Å": 1.32, "Bader_charge_e": -0.65, "Löwdin_charge_e": -0.03, "H–Si": {"length_Å": 1.491, "ICOHP_eV": -6.1, "ICOBI": 0.94}}], "lowest_and_highest_added_atom_over_the_starting_top_Å": [0.32, 1.98], "mean_distance_to_the_nearest_like_added_atom_Å": {"H": 3.73, "F": 4.12}, "the_surface's_atoms": [{"atoms": "5 Si, bonded to 1 F of the added atoms", "rise_Å": 0.06, "Bader_charge_e": [0.02, 0.83], "change_of_Löwdin_charge_e": 0.67, "back_bonds_an_atom": {"before": 3.8, "kept": 2.6, "broken": 1.2, "new": {"Si": 0.4}}, "kept_back_bonds": {"to": "Si", "length_Å": [2.394, 2.358], "ICOHP_eV": [-5.07, -5.6], "ICOBI": [0.893, 0.896]}}, {"atoms": "1 Si, bonded to 1 F and 1 H of the added atoms", "rise_Å": 1.08, "Bader_charge_e": [0.13, 1.58], "change_of_Löwdin_charge_e": 0.68, "back_bonds_an_atom": {"before": 4.0, "kept": 1.0, "broken": 3.0, "new": {"Si": 1.0}}, "kept_back_bonds": {"to": "Si", "length_Å": [2.47, 2.373], "ICOHP_eV": [-4.28, -5.5], "ICOBI": [0.852, 0.906]}}, {"atoms": "5 Si, bonded to 1 H of the added atoms", "rise_Å": 0.16, "Bader_charge_e": [0.02, 0.73], "change_of_Löwdin_charge_e": 0.11, "back_bonds_an_atom": {"before": 3.8, "kept": 2.6, "broken": 1.2, "new": {"Si": 0.4}}, "kept_back_bonds": {"to": "Si", "length_Å": [2.394, 2.352], "ICOHP_eV": [-5.07, -5.53], "ICOBI": [0.893, 0.936]}}], "broken_back_bonds_in_the_cell": 9}, "levels_eV": {"about": "The edges are the highest filled and lowest empty levels on the mesh, from the vacuum over the top face. The whole slab's are often states of its untreated back, so the upper half's take only levels with a third or more of their weight above about the starting slab's middle, and can jump by 1 eV or more as a level crosses that share. They are a thin slab's, which may be surface states, and aren't the bulk's ionisation energy or electron affinity.", "edges": {"r²SCAN+rVV10": {"before": {"whole_slab": [-5.07, -4.35], "upper_half": [-5.07, -4.35]}, "after": {"whole_slab": [-5.59, -4.37], "upper_half": [-5.59, -4.37]}}, "HSE06": {"before": {"whole_slab": [-5.21, -4.15], "upper_half": [-5.21, -4.15]}, "after": {"whole_slab": [-5.88, -4.24], "upper_half": [-5.88, -4.24]}}}, "rise_of_the_vacuum_level_over_the_held_atoms'_potential": {"r²SCAN+rVV10": 0.46, "RPBE": 0.48, "rev-vdW-DF2": 0.5, "HSE06": 0.58}}, "other_structures": {"others_that_r²SCAN+rVV10_relaxed_to_within_0.01_to_0.2_eV_a_cell": 2, "some_with_other_sites_or_bonds (which needn't be the next lowest)": [{"r²SCAN+rVV10_energy_above_this_one_eV_a_cell": 0.14, "added_atoms": "6 F bonded to 1 Si; 6 H bonded to 1 Si. Broken bonds of the surface's own: 6. New ones: 1."}]}, "structure": {"about": "Relaxed in r²SCAN+rVV10, in Cartesian Å, and without its 60 deepest atoms.", "cell": [[13.315, 0.0, 0.0], [-6.657, 11.531, 0.0], [0.0, 0.0, 29.0]], "added": ["H -0.07 1.49 13.71", "H 2.41 3.97 13.70", "F 0.18 7.15 13.57", "F -1.69 3.39 13.47", "F 5.58 5.70 12.18", "F 2.19 11.51 12.17", "F -4.39 7.67 12.14", "F 2.15 0.11 12.10", "H 5.59 9.62 12.10", "H 8.85 3.84 12.07", "H 5.55 1.91 12.05", "H -1.14 9.62 12.05"], "others": ["Si -0.44 2.62 12.81", "Si 1.40 4.15 12.62", "Si 0.63 6.36 12.26", "Si 5.53 9.59 10.61", "Si -1.03 1.98 10.61", "Si 2.04 7.52 10.60", "Si 8.91 3.83 10.58", "Si 5.55 5.76 10.56", "Si 2.22 11.49 10.56", "Si 5.56 1.93 10.56", "Si -1.13 9.64 10.55", "Si -4.40 7.67 10.52", "Si -0.96 5.86 10.52", "Si 2.20 0.01 10.49", "Si 2.18 3.84 10.43", "Si 4.35 7.67 9.92", "Si -2.16 3.90 9.87", "Si 11.13 0.03 9.87", "Si 1.10 9.55 9.82", "Si 4.44 3.84 9.79", "Si 7.75 9.58 9.79", "Si 7.79 1.91 9.79", "Si 7.78 5.74 9.79", "Si 4.44 0.02 9.77", "Si -2.18 7.71 9.76", "Si 1.11 1.91 9.66", "Si 1.12 5.71 9.46"]}, "run_times": ["r²SCAN+rVV10 relaxation of the starting surface in our DFT code, with other functionals' single points (87 atoms): 509 s on 16 vCPUs (AMD EPYC).", "r²SCAN+rVV10 relaxations of a gas in our DFT code, with other functionals' single points, 5 runs (1 to 5 atoms): 69 to 1,851 s each on 8 vCPUs (AMD EPYC).", "r²SCAN+rVV10 relaxations with the treatment undone, in our DFT code (87 atoms): 391 s on 16 vCPUs (AMD EPYC 9755).", "r²SCAN+rVV10 relaxations of the surfaces that products leave behind, in our DFT code, with other functionals' single points, 2 runs (86 to 96 atoms): 1,273 to 10,450 s each on 16 vCPUs (AMD EPYC, AMD EPYC 9755).", "HSE06 single points in our DFT code, from r²SCAN+rVV10's states, 2 runs (87 to 99 atoms): 68 to 113 s each on one H100.", "basin hopping on the learned potentials PET-MAD-XS and PET-MAD-S (1.6), 3 runs (99 atoms): 1,604 to 2,399 s each on 16 vCPUs (AMD EPYC).", "random changes to structures, with no calculation: 6 s on 4 vCPUs (Intel Xeon).", "relaxations with a learned potential, and not DFT, 4 runs (99 atoms): 1 to 21 s each on one shared H100.", "r²SCAN+rVV10 relaxations of a coverage's candidates in our DFT code, with other functionals' single points, 2 runs (99 atoms): 1,100 to 2,321 s each on 16 vCPUs (AMD EPYC, Intel Xeon 6975P-C).", "a look for atoms to remove, on the learned potential PET-MAD-S (1.6): 56 s on 16 vCPUs (Intel Xeon)."]}